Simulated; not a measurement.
{"formula": "HfZr2Pd4Sb4", "space_group": "Pm", "property": "band gap", "method": {"name": "HSE06, without phonons or spin–orbit coupling, but for the values that name the coupling", "program": "dft", "known_error": "In our tests HSE06 closed several narrow gaps, of up to 0.3 eV, and an optical one of 0.75 eV. A zero can also be false where the real crystal has a lower symmetry."}, "structure": {"cell": {"a": 6.899, "b": 4.183, "c": 7.979, "beta": 90.77}, "sites": [["Hf", "1a", 0, 0, 0], ["Zr", "1b", 0.0735, 0.5, 0.3968], ["Zr", "1b", 0.5618, 0.5, 0.5014], ["Pd", "1a", 0.3804, 0, 0.2687], ["Pd", "1a", 0.9049, 0, 0.6401], ["Pd", "1b", 0.1468, 0.5, 0.7664], ["Pd", "1b", 0.6841, 0.5, 0.1366], ["Sb", "1a", 0.3003, 0, 0.6025], ["Sb", "1a", 0.7856, 0, 0.3198], ["Sb", "1b", 0.2895, 0.5, 0.0773], ["Sb", "1b", 0.7509, 0.5, 0.8169]], "relaxed_in": "r²SCAN", "starting_structure": "a calculated one from the Open Quantum Materials Database"}, "values": {"band_gap_eV": 0.0, "band_gap_with_spin_orbit_eV": 0.0}, "ground_state": {"method": "r²SCAN", "program": "dft", "energy_above_hull_meV_per_atom": 86, "band_gap_eV": 0.0, "band_gap_with_spin_orbit_eV": 0.0, "magnetic_order": "none"}, "notes_on_the_results": {"notes": ["The valence and conduction bands overlap, by at least 0.45 eV.", "When HSE06 is made self-consistent with spin–orbit coupling, any gap is still under 0.05 eV."]}, "run_times": {"this_property": ["HSE06 single point with band energies (11 atoms, 72 k-points, bands at 10 k-points): 27 s on 16 vCPUs (AMD EPYC).", "HSE06+SOC single point with band energies (11 atoms, 72 k-points, bands at 3 k-points): 7.2 min on 32 vCPUs (Intel Xeon).", "Together these used 3.9 vCPU-hours."]}}